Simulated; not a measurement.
{"material": "amorphous SiO₂/largely crystalline HfO₂ with an oxide layer of 50% Lu and 50% P", "family": "dipole layers between amorphous silica and largely crystalline hafnia", "design": {"dopant": "P", "codopant": "Lu", "share": 50}, "added_cations_1e14_per_cm2": {"Lu": 3.63, "P": 3.63}, "method": "Learned potentials made this structure. NEP89 quenched the two films, and PET-MAD relaxed them, and then, with every mass set to 25 u, melted the middle of the stack at 5000 K, held it at 3200 K for 4.5 ps, cooled it to 1400 K in 9 ps and then to 100 K, and relaxed it. r²SCAN at 500 eV (PAW, Γ point, dipole correction) then relaxed it for up to 12 steps, towards 0.12 eV/Å. Atoms tagged 0 stayed where the potentials put them, and those tagged 2 moved as one body. The undoped stacks' and crystalline oxides' values were calculated beforehand in the DFT code, with the same PAW files. A threshold shift is the vacuum step of a blank, which is the same stack with a layer of HfO₂, less this stack's. In trials with P alone, no chain of bonds joined the silica to the hafnia in 3 of 16 cells. The shift of such a cell is that of two separate faces with the oxide between them, and not of a bonded gate stack.", "check_against_measurements": "This method missed its check: for six elements, differences between mean shifts were 0.32 V off, where 0.25 was allowed and predicting no change gives 0.44. That supports a large change's direction, and not its size. The other quantities are unchecked. No measured shift was compared for Lu. No measured shift was compared for P.", "limits": "There is no silicon channel, gate metal or fixed charge, and the layer was put at the interface by hand. The potentials have no explicit long-range electrostatics. PET-MAD's energies favour large dipoles more than r²SCAN's do, so it probably exaggerates differences between layers. The slab's free faces can set its gap. The melt's height is fixed by an assumed volume for each oxide, which the added thickness mostly repeats.", "note": "This is one small glass. Its step scatters from glass to glass by 0.6 to 1.2 V, depending on the layer, so only the mean of many is a prediction. A state's shares are as the DFT code divides it among the atoms, and another division would give other shares.", "zero_of_the_shifts": "The blank only adds HfO₂ to HfO₂, which should shift nothing, yet its vacuum step lies 0.26 ± 0.05 V from that of the stack with no layer, for an unknown cause. So the zero of these shifts is unsure by about that much, and those from the blank were mostly more negative than the measured ones.", "threshold_shift_of_all_cells_V": {"mean": -0.295, "standard_error": 0.094, "cells": 126, "mean_from_the_stack_with_no_layer": -0.034}, "r2SCAN": {"vacuum_step_hafnia_less_silica_eV": -1.212, "slab_gap_eV": 4.447, "highest_filled_state_shares": {"O": 0.94, "Si": 0.0, "Hf": 0.06, "P": 0.0, "Lu": 0.0}, "lowest_empty_state_shares": {"O": 0.4, "Si": 0.0, "Hf": 0.6, "P": 0.0, "Lu": 0.0}, "threshold_shift_V": -0.018, "largest_force_left_eV_per_angstrom": 0.105, "dopants": {"Lu": {"effective_coordination_number": 5.49, "oxygen_bond_angstrom": 2.202, "share_of_its_oxygens_on_Si": 0.15, "share_of_its_oxygens_on_Hf": 0.45}, "P": {"effective_coordination_number": 3.97, "oxygen_bond_angstrom": 1.541, "share_of_its_oxygens_on_Si": 0.0, "share_of_its_oxygens_on_Hf": 0.5}}, "Si_O_Si_bridges": 47, "oxygens_on_one_Si": 2, "O_O_bonds": 0}, "structure_from_the_learned_potentials": {"cell_angstrom": [10.5, 10.5, 30.0], "elements": "O Si O O Si Si O O O O O Si O Si O Si O O Si O O O O Si Si O Si O Si O Si O O O Si Si O O Si O O O Si O Si O Si Si Si O O O Si Si O O O Si O O O O O O O Si O O O O O O O O O Hf Hf O O O O O O O O Hf O O O O O O O Hf O O O O O O Hf Hf O O O O Hf O Hf Hf O O O Hf Hf O O O O Hf O O O Hf O Hf O O O Hf Hf Hf O Hf O Hf O Hf Hf Hf Hf O O Hf O O O P O O P Lu O P Lu O P O Lu O O O O Lu O O O O", "tags": "100000110010011000101101101111001010101110010001001100001110001000001010212211122222122112221212211112211111122111121221112122222222221111221111111111111111111111111111", "positions_angstrom": [[8.388, 9.476, 9.711], [5.124, 1.172, 6.311], [5.323, 3.706, 8.649], [8.865, 1.651, 6.014], [7.66, 2.62, 6.533], [10.136, 1.412, 6.984], [7.732, 1.31, 12.411], [3.569, 0.908, 10.211], [8.237, 4.099, 6.28], [4.528, 6.225, 8.655], [0.292, 8.466, 12.324], [8.641, 9.618, 8.141], [7.549, 8.554, 5.289], [3.392, 1.115, 12.985], [3.119, 2.471, 12.033], [0.167, 6.698, 8.675], [8.772, 8.165, 7.439], [3.753, 8.69, 9.116], [2.888, 10.063, 9.506], [9.89, 0.076, 7.862], [10.26, 4.242, 10.312], [5.01, 0.934, 12.79], [0.75, 8.021, 7.879], [9.771, 7.359, 11.654], [1.025, 9.878, 11.92], [2.434, 0.303, 8.175], [7.294, 8.719, 10.646], [8.22, 7.879, 11.671], [2.854, 2.408, 10.426], [3.255, 3.883, 9.86], [5.025, 7.752, 8.699], [9.002, 6.321, 5.47], [6.112, 1.816, 10.408], [10.246, 2.674, 8.012], [9.256, 1.68, 11.963], [6.013, 2.256, 8.846], [10.407, 0.537, 12.273], [3.163, 4.462, 7.252], [10.375, 2.777, 9.625], [1.479, 4.567, 12.388], [6.382, 9.817, 11.382], [3.552, 1.296, 5.931], [1.809, 5.321, 6.949], [2.423, 10.336, 12.671], [9.44, 5.14, 6.499], [1.423, 5.681, 8.502], [2.34, 0.419, 6.565], [10.463, 4.468, 11.948], [8.935, 7.883, 5.83], [7.305, 10.165, 7.416], [1.579, 9.668, 10.393], [9.737, 3.112, 12.6], [4.047, 4.688, 8.644], [1.264, 8.144, 6.33], [5.156, 1.198, 7.949], [0.493, 4.634, 6.229], [6.252, 7.836, 9.767], [6.291, 0.888, 11.756], [9.254, 1.847, 10.34], [9.471, 5.82, 7.976], [0.996, 1.225, 6.159], [10.416, 8.448, 5.426], [9.741, 5.89, 12.329], [2.024, 6.709, 6.083], [6.22, 2.295, 5.821], [6.49, 9.203, 6.368], [7.465, 2.416, 8.137], [5.609, 8.139, 7.224], [10.271, 7.18, 10.128], [2.268, 9.375, 6.042], [1.315, 2.161, 10.052], [5.518, 10.246, 5.633], [4.422, 5.034, 24.661], [2.986, 5.169, 20.912], [6.906, 10.282, 22.893], [8.381, 3.283, 24.28], [9.244, 6.94, 20.648], [5.538, 8.458, 21.064], [5.088, 2.823, 18.863], [1.656, 3.28, 22.894], [4.424, 8.532, 24.658], [6.904, 3.284, 22.898], [9.629, 3.291, 22.693], [4.424, 1.532, 24.658], [10.412, 5.949, 15.696], [5.792, 5.034, 23.188], [4.382, 10.285, 22.701], [2.678, 6.728, 19.04], [10.201, 1.286, 17.488], [1.657, 6.779, 22.897], [1.982, 1.528, 24.708], [9.676, 1.535, 24.646], [0.336, 1.585, 21.042], [0.543, 5.03, 23.18], [7.956, 6.296, 17.696], [7.236, 8.534, 24.709], [1.981, 5.027, 24.71], [10.469, 3.507, 19.093], [2.152, 1.842, 17.28], [5.538, 1.54, 21.06], [1.106, 1.756, 19.1], [0.546, 8.529, 23.177], [4.378, 6.785, 22.702], [5.46, 4.957, 20.997], [8.384, 8.696, 20.292], [2.48, 3.331, 19.435], [3.952, 1.318, 17.88], [3.106, 8.662, 20.52], [6.801, 1.602, 19.174], [0.547, 1.529, 23.176], [7.237, 1.532, 24.708], [5.396, 0.108, 18.8], [8.338, 1.398, 20.443], [9.55, 10.254, 20.652], [4.169, 3.433, 20.629], [1.982, 8.531, 24.708], [0.364, 8.468, 21.088], [6.906, 6.782, 22.898], [1.659, 10.28, 22.891], [1.456, 5.048, 19.512], [2.938, 9.799, 17.788], [5.2, 6.37, 18.708], [9.675, 5.035, 24.654], [9.127, 3.534, 20.556], [9.677, 8.531, 24.649], [8.382, 6.781, 24.281], [4.377, 3.288, 22.703], [9.629, 6.784, 22.692], [7.235, 5.032, 24.711], [3.127, 3.279, 24.287], [8.383, 10.281, 24.278], [5.794, 1.532, 23.186], [9.632, 10.283, 22.692], [3.129, 10.279, 24.284], [9.282, 0.824, 15.35], [6.649, 4.997, 18.134], [0.025, 6.902, 19.044], [4.319, 6.761, 20.503], [3.128, 6.779, 24.287], [5.795, 8.533, 23.186], [4.484, 10.165, 20.597], [7.614, 3.443, 19.067], [0.189, 5.092, 21.084], [1.526, 8.491, 19.335], [4.744, 4.675, 16.856], [2.429, 5.658, 15.169], [6.857, 3.856, 16.314], [2.399, 9.076, 16.509], [3.526, 8.212, 15.968], [1.607, 5.074, 17.347], [5.402, 3.611, 15.888], [3.534, 6.379, 17.1], [3.071, 0.998, 19.804], [9.041, 0.457, 16.811], [2.83, 3.924, 13.803], [7.735, 0.912, 17.493], [1.149, 5.102, 15.859], [9.169, 9.437, 17.017], [0.915, 1.496, 15.564], [1.723, 10.0, 15.536], [4.954, 3.925, 14.473], [4.94, 2.187, 16.297], [0.495, 10.22, 19.242], [9.612, 7.365, 17.091], [1.017, 3.688, 15.251], [2.812, 1.791, 14.335], [1.337, 8.112, 17.169], [8.181, 5.311, 20.565]]}, "structure_after_r2SCAN": {"cell_angstrom": [10.5, 10.5, 30.0], "elements": "O Si O O Si Si O O O O O Si O Si O Si O O Si O O O O Si Si O Si O Si O Si O O O Si Si O O Si O O O Si O Si O Si Si Si O O O Si Si O O O Si O O O O O O O Si O O O O O O O O O Hf Hf O O O O O O O O Hf O O O O O O O Hf O O O O O O Hf Hf O O O O Hf O Hf Hf O O O Hf Hf O O O O Hf O O O Hf O Hf O O O Hf Hf Hf O Hf O Hf O Hf Hf Hf Hf O O Hf O O O P O O P Lu O P Lu O P O Lu O O O O Lu O O O O", "tags": "100000110010011000101101101111001010101110010001001100001110001000001010212211122222122112221212211112211111122111121221112122222222221111221111111111111111111111111111", "positions_angstrom": [[8.387, 9.471, 9.71], [5.124, 1.172, 6.311], [5.323, 3.706, 8.649], [8.865, 1.651, 6.014], [7.66, 2.62, 6.533], [10.136, 1.412, 6.984], [7.723, 1.299, 12.408], [3.571, 0.902, 10.222], [8.237, 4.099, 6.28], [4.528, 6.225, 8.655], [0.289, 8.454, 12.322], [8.641, 9.618, 8.141], [7.549, 8.554, 5.289], [3.387, 1.108, 12.998], [3.118, 2.471, 12.053], [0.167, 6.698, 8.675], [8.772, 8.165, 7.439], [3.753, 8.69, 9.116], [2.888, 10.063, 9.508], [9.89, 0.076, 7.862], [10.314, 4.234, 10.341], [5.002, 0.915, 12.783], [0.75, 8.021, 7.879], [9.77, 7.346, 11.655], [1.011, 9.873, 11.916], [2.434, 0.303, 8.175], [7.295, 8.71, 10.642], [8.215, 7.857, 11.663], [2.855, 2.402, 10.443], [3.255, 3.875, 9.862], [5.025, 7.752, 8.699], [9.002, 6.321, 5.47], [6.111, 1.806, 10.404], [10.246, 2.674, 8.012], [9.243, 1.676, 11.953], [6.013, 2.256, 8.846], [10.377, 0.516, 12.236], [3.163, 4.462, 7.252], [10.388, 2.774, 9.631], [1.468, 4.542, 12.495], [6.381, 9.806, 11.376], [3.552, 1.296, 5.931], [1.809, 5.321, 6.949], [2.395, 10.343, 12.687], [9.44, 5.14, 6.499], [1.423, 5.681, 8.502], [2.34, 0.419, 6.565], [10.473, 4.45, 11.984], [8.935, 7.883, 5.83], [7.305, 10.165, 7.416], [1.586, 9.657, 10.398], [9.715, 3.102, 12.605], [4.047, 4.688, 8.644], [1.264, 8.144, 6.33], [5.156, 1.198, 7.949], [0.493, 4.634, 6.229], [6.253, 7.828, 9.762], [6.285, 0.875, 11.752], [9.247, 1.861, 10.333], [9.471, 5.82, 7.976], [0.996, 1.225, 6.159], [10.416, 8.448, 5.426], [9.75, 5.881, 12.337], [2.024, 6.709, 6.083], [6.22, 2.295, 5.821], [6.49, 9.203, 6.368], [7.465, 2.416, 8.137], [5.609, 8.139, 7.224], [10.266, 7.172, 10.127], [2.268, 9.375, 6.042], [1.322, 2.141, 10.057], [5.518, 10.246, 5.633], [4.584, 5.046, 24.856], [3.178, 5.193, 21.084], [7.068, 10.295, 23.089], [8.543, 3.295, 24.475], [9.427, 6.931, 20.852], [5.694, 8.459, 21.25], [5.229, 2.795, 19.015], [1.819, 3.292, 23.09], [4.586, 8.544, 24.853], [7.066, 3.296, 23.093], [9.791, 3.304, 22.888], [4.587, 1.545, 24.853], [10.542, 5.89, 15.929], [5.954, 5.046, 23.383], [4.544, 10.297, 22.896], [2.839, 6.722, 19.208], [10.343, 1.278, 17.695], [1.819, 6.792, 23.092], [2.144, 1.54, 24.903], [9.838, 1.547, 24.842], [0.501, 1.57, 21.235], [0.705, 5.042, 23.375], [8.076, 6.222, 17.8], [7.398, 8.546, 24.904], [2.143, 5.04, 24.905], [10.634, 3.503, 19.302], [2.324, 1.827, 17.474], [5.688, 1.571, 21.248], [1.279, 1.739, 19.294], [0.708, 8.541, 23.372], [4.54, 6.797, 22.897], [5.644, 4.969, 21.192], [8.569, 8.687, 20.497], [2.628, 3.292, 19.728], [4.127, 1.24, 18.029], [3.278, 8.654, 20.668], [6.966, 1.604, 19.364], [0.709, 1.541, 23.372], [7.399, 1.544, 24.903], [5.58, 0.09, 19.01], [8.5, 1.38, 20.62], [9.727, 10.243, 20.846], [4.38, 3.447, 20.82], [2.144, 8.543, 24.903], [0.551, 8.465, 21.273], [7.068, 6.795, 23.093], [1.821, 10.293, 23.087], [1.635, 5.03, 19.715], [3.139, 9.742, 17.894], [5.342, 6.281, 18.846], [9.837, 5.048, 24.849], [9.292, 3.536, 20.746], [9.839, 8.544, 24.844], [8.544, 6.793, 24.476], [4.539, 3.3, 22.898], [9.791, 6.796, 22.888], [7.397, 5.045, 24.906], [3.289, 3.291, 24.482], [8.545, 10.294, 24.473], [5.956, 1.544, 23.382], [9.794, 10.296, 22.888], [3.291, 10.291, 24.479], [9.445, 0.802, 15.545], [6.771, 4.915, 18.21], [0.172, 6.901, 19.208], [4.497, 6.763, 20.659], [3.291, 6.791, 24.482], [5.957, 8.546, 23.381], [4.64, 10.167, 20.79], [7.76, 3.457, 19.257], [0.374, 5.116, 21.276], [1.69, 8.483, 19.497], [4.821, 4.587, 16.96], [2.536, 5.626, 15.325], [6.943, 3.793, 16.388], [2.568, 9.021, 16.627], [3.676, 8.143, 16.072], [1.781, 5.011, 17.533], [5.479, 3.536, 15.986], [3.678, 6.338, 17.255], [3.218, 0.91, 19.927], [9.187, 0.458, 17.009], [2.868, 3.918, 13.891], [7.876, 0.948, 17.658], [1.288, 5.056, 16.059], [9.293, 9.445, 17.248], [1.073, 1.46, 15.765], [1.908, 9.965, 15.666], [5.007, 3.837, 14.577], [5.045, 2.108, 16.411], [0.669, 10.208, 19.421], [9.731, 7.354, 17.28], [1.144, 3.651, 15.43], [2.852, 1.777, 14.372], [1.5, 8.081, 17.306], [8.369, 5.307, 20.79]]}, "run_times": ["melt and quench of 2 cells with the learned potential PET-MAD, 64 runs (168 atoms): 2,691 to 5,800 s each on 4 vCPUs (AMD EPYC, Intel Xeon).", "r²SCAN relaxation, 128 runs (168 atoms): 142 to 1,393 s each on 16 vCPUs (AMD EPYC, Intel Xeon).", "HSE06 single point, 4 runs (168 atoms): 432 to 876 s each on 16 vCPUs (AMD EPYC, Intel Xeon)."]}